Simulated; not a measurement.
{"formula": "Ag6Au5Sn", "space_group": "Immm", "property": "optical response and colour of a metal", "method": {"name": "r²SCAN", "program": "dft", "known_error": "In our tests on 21 metals, its reflectance near 633 nm missed the measured one by 4 percentage points in the median, but by 19 to 28 in copper, TiN and AuAl₂, and in an earlier test by 38 in VN."}, "notes": ["The spectrum is that of independent particles, without local fields or spin–orbit coupling. The free electrons' damping isn't calculated, but taken as 0.1 eV. The transitions between bands are smeared by 0.1 eV, and their lifetimes, which would smooth peaks and dips, are left out.", "A reflectance is a flat surface's at normal incidence, and the colour is that of its mirror reflection in daylight. They and ε are means over polarisations. The film is free-standing and has that mean ε, and the sunlight is AM1.5G. The sphere is far smaller than the wavelength, and a value for a range is a mean over photon energy.", "r²SCAN puts the filled d bands of Ag and Au too high, so any transitions from them begin too low, in a true metal by some tenths of an eV.", "The lowest plasmon is taken as the first energy at which ε₁ rises through zero with an ε₂ under 2, or under 5 if that zero is sharp."], "structure": {"cell": {"a": 4.067, "b": 8.466, "c": 12.442}, "sites": [["Ag", "4g", 0, 0.2421, 0], ["Ag", "8l", 0, 0.2541, 0.3317], ["Au", "2b", 0, 0.5, 0.5], ["Au", "4i", 0, 0, 0.1671], ["Au", "4j", 0.5, 0, 0.3331], ["Sn", "2c", 0.5, 0.5, 0]], "relaxed_in": "r²SCAN", "starting_structure": "a calculated one from the Alexandria database"}, "values": {"unscreened_plasma_energy_of_free_electrons_eV": 6.94, "least_unscreened_plasma_energy_over_polarisations_eV": 6.02, "polarisation_of_plasmon_and_onset": "along a", "lowest_plasmon_eV": null, "interband_onset_eV": null, "reflectance_percent": {"450 nm": 68, "550 nm": 80, "633 nm": 84, "650 nm": 84}, "permittivity_at_633_nm": {"ε1": -19, "ε2": 8.9}, "interband_ε2": {"0.5 eV": 116, "0.75 eV": 48, "1 eV": 26, "1.25 eV": 19, "1.5 eV": 15, "2 eV": 7.8, "3 eV": 4.6, "5 eV": 4.1}, "plasmonic_quality_−ε1/ε2_at_633_nm": 2.1, "colour_CIELAB": {"L*": 92, "a*": -1, "b*": 9, "C*": 9}, "sunlight_absorbed_by_an_opaque_piece_percent": 18, "daylight_through_a_10_nm_film_percent": 37, "width_of_hyperbolic_range_eV": 0.0, "absorption_of_a_small_sphere_in_water_um2_per_um3": {"400 to 700 nm": 27, "700 to 1350 nm": 1.9}, "mean_interband_ε2_from_800_to_2500_nm": 37}, "ground_state": {"method": "r²SCAN", "program": "dft", "energy_above_hull_meV_per_atom": 26, "magnetic_order": "none"}, "notes_on_the_results": {"notes": ["The free electrons' plasma energy is 6.94 eV (7.6 along a, 6.0 along b and 7.1 along c). The plasmon is given for light polarised along a, where the crystal conducts best. That polarisation's ε₁ first rises through zero at 6.50 eV, but with an ε₂ of 3.2 that is too damped to count as a plasmon. With such a loss a zero counts only if its width is under a fifth of its energy, and this one's width is more than that energy. That polarisation has no plasmon up to 23 eV.", "For light polarised along a, the ε₂ of the transitions between bands is already over 1 at 0.3 eV, the lowest energy that is looked at, so no onset is given.", "At 633 nm, depending on the polarisation, it reflects 85% along a, 80% along b and 85% along c, a contrast of 5 points.", "The absorption of a small sphere of it in water has no strong, clear peak between 0.5 and 5 eV, but rises to 96 μm² per μm³ by 5 eV. The sphere's plasmon needs ε₁ near −3.5 and a small ε₂.", "From 5.94 eV to 7.25 eV, ε₁ is negative for one polarisation and positive for another. But to count as hyperbolic it has to be larger in size than ε₂ in both, and no such range is 0.05 eV wide. Within that stretch it comes nearest at 6.84 eV, where ε is 0.17 + 3.1i along a, 0.26 + 3.4i along b and −0.16 + 3.3i along c."]}, "run_times": {"this_property": ["r²SCAN single point with independent-particle optics (12 atoms, 288 k-points, 72-point k-mesh for the optics, 177 bands, k·p interpolation between the k-points): 2.0 min on 4 vCPUs (AMD EPYC)."]}}